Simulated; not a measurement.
{"formula": "PuSn2I6", "space_group": "C2/m", "property": "plasma frequency and Fermi velocity", "method": {"name": "r²SCAN+rVV10", "program": "The DFT code and BoltzTraP2 26.3.1", "known_error": "In our tests on 28 metals, its plasma frequencies missed the measured ones by 13% in the median and were mostly too high, most of all in the magnets Fe and FeSn, at 1.7 and 2.6 times the measured."}, "notes": ["BoltzTraP2 interpolated the bands from 427 irreducible k-points. The sums over the Fermi surface are at 300 K, without spin–orbit coupling. The plasma frequency is Drude's, unscreened. All electrons are taken to have one mean free path λ, which isn't calculated. Correlations that make electrons heavier are left out.", "In reality an actinide's 5f bands are much changed by spin–orbit coupling and by correlation, which are left out, so these figures are only a rough guide wherever those bands reach the Fermi level.", "These are the figures of the magnetic order that is given, and can change much with that order.", "The remaining notes are on the crystal's structure and ground state.", "A partly filled 5f shell has several states in r²SCAN, and a calculation can end in one that is up to 0.1 eV per atom above the lowest, with another gap and another ranking of the magnetic orders. In our tests, r²SCAN's volumes for metals with moments on plutonium ran from 6% too small to 10% too large.", "The ground state's moments on plutonium are the spins alone, without the orbital moments that spin–orbit coupling brings. The real moments on plutonium, and their order, may be quite different, and in many such metals they vanish.", "DFT can miss strong correlation in the 5f bands of plutonium, so the real states at the Fermi level may be quite different.", "Without a U, r²SCAN+rVV10 can turn an insulating oxide or halide with moments into a metal.", "r²SCAN+rVV10 can give a metal moments that are too large, or that the real one lacks, and can choose the wrong order."], "caution": "Some of these results are doubtful; see the notes after them.", "structure": {"cell": {"a": 16.016, "b": 4.523, "c": 10.496, "beta": 101.78}, "sites": [["Pu", "2a", 0, 0, 0], ["Sn", "4i", 0.3321, 0, 0.6651], ["I", "4i", 0.0249, 0, 0.311], ["I", "4i", 0.3106, 0, 0.3572], ["I", "4i", 0.3564, 0, 0.9751]], "relaxed_in": "r²SCAN+rVV10", "starting_structure": "a calculated one from the Alexandria database"}, "values": {"plasma_frequency_eV": 0.31, "rms_fermi_velocity_1e5_m_per_s": 1.33, "resistivity_times_mean_free_path_1e-16_ohm_m2": 890, "lowest_plasma_frequency_eV": 0.14, "highest_plasma_frequency_eV": 0.46, "resistivity_times_mean_free_path_along_best_axis_1e-16_ohm_m2": 404, "resistivity_times_mean_free_path_along_worst_axis_1e-16_ohm_m2": null, "spin_polarisation_of_current_percent": -40}, "ground_state": {"method": "r²SCAN+rVV10", "program": "dft", "energy_above_hull_meV_per_atom": 89, "magnetic_order": "ferromagnetic", "kind_of_order_is_decided_in_this_method": false}, "notes_on_the_results": {"notes": ["The plasma frequency is 0.46 eV along b, 0.23 along [101] and 0.14 at 24° from [10−1], with a root mean square of 0.31.", "The resistivity times λ is 404 × 10⁻¹⁶ Ω m² along b, 1600 at 19° from the normal to the bc plane and 3700 at 19° from c, with a harmonic mean of 890. A product of over 999 isn't given as a value, since it is only rough, and the k-mesh's noise can make it far too low.", "The mean plasma frequency is 0.17 eV for the majority spin and 0.26 eV for the minority spin, which add in squares. In these sums the two spins have 0.06 and 0.02 states per eV and atom, with root-mean-square velocities of 0.84 and 2.22 × 10⁵ m/s. With one relaxation time, the current's spin polarisation is 40%, in favour of the minority spin.", "A plasma frequency under 0.2 eV may be mostly the k-mesh's noise.", "In this method it has few carriers, whose number rests on a slight overlap of the bands, so these figures are only rough.", "The remaining notes are on the crystal's structure and ground state.", "The magnetic order is undecided, since the lowest states are too close to rank with confidence.", "Spin–orbit coupling takes the ground state's density of states at the Fermi level from 0.14 to 0.18 per eV per atom."]}, "run_times": {"this_property": ["r²SCAN+rVV10 single point with band energies, 5 runs (9 atoms, 360 k-points, spin-polarised): from 7.9 min to 16 min (both of those: bands at 320 k-points) on 16 vCPUs, summing to 55 min.", "BoltzTraP2, band interpolation and Boltzmann transport, 3 runs (9 atoms, 9 bands): from 2 s (58 irreducible k-points) to 3 s (427 irreducible k-points) on 4 vCPUs (AMD EPYC), summing to 7 s.", "Together these used 15 vCPU-hours."]}}